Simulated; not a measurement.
{"formula": "NaPmCr2O8", "space_group": "I-4m2", "property": "electric field gradients and quadrupole couplings", "method": {"name": "r²SCAN", "program": "our DFT code", "known_error": "In our tests on 74 crystals, 83 quadrupole couplings of various elements lay typically 10% from the measured ones, and within 25% four times in five, though small ones can be far off."}, "notes": ["The gradients are for atoms at rest. Vzz is the tensor's principal value of largest size. A coupling is the size of eQVzz/h, for the isotope's tabulated quadrupole moment Q (Stone, IAEA, INDC(NDS)-0833, 2021). A site's number counts its element's sites in the structure's order.", "Any hyperfine field from the 4f moments of Pm is left out.", "The remaining notes are on the crystal's structure and ground state.", "Pm is calculated as trivalent, with its 4f electrons held in the core, so their moment and levels are left out. Its PAW file is pslibrary's, regenerated with an added f projector that was set by agreement with VASP.", "The gap in r²SCAN is usually too narrow, but the 4f levels that are left out, above all Pr's and Tb's, can really lie inside a wide gap, and make the real one narrower still."], "structure": {"cell": {"a": 7.268, "c": 6.291}, "sites": [["Na", "2a", 0, 0, 0], ["Pm", "2c", 0, 0.5, 0.25], ["Cr", "2b", 0, 0, 0.5], ["Cr", "2d", 0, 0.5, 0.75], ["O", "8i", 0.1818, 0, 0.6537], ["O", "8i", 0.3235, 0, 0.0873]], "relaxed_in": "r²SCAN", "starting_structure": "a calculated one from the Alexandria database"}, "values": {"sites": {"Na": {"Vzz_1e21_V_per_m2": 0.45, "asymmetry": 0.0, "Vzz_axis": "along c", "isotope": "23Na", "quadrupole_coupling_size_MHz": 1.14, "highest_NQR_line_MHz": 0.569}, "Pm": {"Vzz_1e21_V_per_m2": null}, "Cr1": {"Vzz_1e21_V_per_m2": -0.36, "asymmetry": 0.0, "isotope": "53Cr", "quadrupole_coupling_size_MHz": 1.31, "highest_NQR_line_MHz": 0.654}, "Cr2": {"Vzz_1e21_V_per_m2": -2.76, "asymmetry": 0.0, "isotope": "53Cr", "quadrupole_coupling_size_MHz": 10.0, "highest_NQR_line_MHz": 5.01}, "O1": {"Vzz_1e21_V_per_m2": 3.94, "asymmetry": 0.06, "isotope": "17O", "quadrupole_coupling_size_MHz": 2.44, "highest_NQR_line_MHz": 0.731}, "O2": {"Vzz_1e21_V_per_m2": 3.21, "asymmetry": 0.41, "isotope": "17O", "quadrupole_coupling_size_MHz": 1.99, "highest_NQR_line_MHz": 0.578}}}, "ground_state": {"method": "r²SCAN", "program": "our DFT code", "energy_above_hull_meV_per_atom": 0, "magnetic_order_without_4f_moments": "none"}, "notes_on_the_results": {"notes": ["In 10²¹ V/m², Vzz comes out as +1.98 (asymmetry 0.00) at Pm. That isn't given as a value, since the 4f electrons are frozen as a round shell, which leaves out their own gradient."]}, "run_times": {"this_property": ["Our DFT code, r²SCAN single point with electric field gradients (12 atoms, 6×6×6 k-mesh): 19 s on 4 vCPUs (Intel Xeon)."]}}